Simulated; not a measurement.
{"formula": "Ca2MgAu2", "space_group": "C2/m", "property": "electric field gradients and quadrupole couplings", "method": {"name": "r²SCAN", "program": "dft", "known_error": "These runs use's own PAW data, which differ from the ground state's."}, "notes": ["The gradients are for atoms at rest. Vzz is the tensor's principal value of largest size. A coupling is the size of eQVzz/h, for the isotope's tabulated quadrupole moment Q (Stone, IAEA, INDC(NDS)-0833, 2021). A site's number counts its element's sites in the structure's order.", "Spin–orbit coupling is left out, which can move the gradients at and beside Au. In our tests it moved some heavy elements' by next to nothing, and Bi's in Bi₂Se₃ by over half."], "caution": "Some of these results are doubtful; see the notes after them.", "values": {"sites": {"Ca1": {"Vzz_1e21_V_per_m2": 2.3, "asymmetry": 0.39, "isotope": "43Ca", "quadrupole_coupling_size_MHz": 2.27, "highest_NQR_line_MHz": 0.478}, "Ca2": {"Vzz_1e21_V_per_m2": -1.2, "asymmetry": 0.55, "isotope": "43Ca", "quadrupole_coupling_size_MHz": 1.19, "highest_NQR_line_MHz": 0.247}, "Mg": {"Vzz_1e21_V_per_m2": 0.44, "asymmetry": 0.31, "isotope": "25Mg", "quadrupole_coupling_size_MHz": 2.09, "highest_NQR_line_MHz": 0.617}, "Au1": {"Vzz_1e21_V_per_m2": -15.1, "asymmetry": 0.31, "Vzz_axis": "towards a neighbouring Au", "isotope": "197Au", "quadrupole_coupling_size_MHz": 199, "highest_NQR_line_MHz": 101}, "Au2": {"Vzz_1e21_V_per_m2": 13.2, "asymmetry": 0.26, "Vzz_axis": "along b", "isotope": "197Au", "quadrupole_coupling_size_MHz": 174, "highest_NQR_line_MHz": 88.0}}}, "structure": {"cell": {"a": 12.14, "b": 4.29, "c": 10.95, "beta": 119.77}, "sites": [["Ca", "4i", 0.0175, 0, 0.1789], ["Ca", "4i", 0.1797, 0, 0.6037], ["Mg", "4i", 0.2855, 0, 0.1272], ["Au", "4i", 0.3658, 0, 0.9302], ["Au", "4i", 0.4819, 0, 0.6208]], "relaxed_in": "r²SCAN", "starting_structure": "a calculated one from the Alexandria database"}, "ground_state": {"method": "r²SCAN", "program": "dft", "energy_above_hull_meV_per_atom": 42, "magnetic_order": "none"}, "notes_on_the_results": {"notes": ["By Löwdin's projections in the DFT code, Au1's d orbitals hold 9.76 electrons, and dxy + dx²−y² − (dxz + dyz)/2 − dz² is 0.00, with z along the axis of Vzz; Au2's d orbitals hold 9.74 electrons, and dxy + dx²−y² − (dxz + dyz)/2 − dz² is +0.01, with z along the axis of Vzz. These counts move charge from anions to cations, so they compare only between sites with like neighbours, and to about 0.03 electron. A positive imbalance makes Vzz more positive, but uneven p orbitals, which aren't counted, often outweigh it.", "The gradient at Au1 and Au2 is less sure than the known error says. Those of linear gold(I) were 11 to 38% too small, and those of square-planar gold(III) up to 1.9 mm/s off, most of all where the measured one is near zero.", "At Ca1, Ca2 and Mg, a coarser mesh of k-points may change the gradient by up to a quarter, or by 0.04 × 10²¹ V/m² where it is small."]}, "run_times": {"this_property": ["r²SCAN single point with electric field gradients (10 atoms, 1,800 k-points): 1.8 min on 16 vCPUs (Intel Xeon).", "r²SCAN single point with electric field gradients on a coarser k-mesh as a check (10 atoms, 810 k-points): 2.0 min on 4 vCPUs (Intel Xeon).", "r²SCAN single point (10 atoms, 400 k-points): 21 s on 16 vCPUs (Intel Xeon).", "Together these used 43 vCPU-minutes."]}}